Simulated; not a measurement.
{"formula": "La3WN5", "space_group": "I4/mcm", "property": "band gap under pressure", "method": {"name": "r²SCAN, from cells of slightly less and more volume with the shape and atoms relaxed, at 0 K", "program": "dft", "known_error": "In our tests of r²SCAN on nine mostly stiff crystals without moments, the gap's dE/d ln V was on average 1.0 eV from the measured one and its dE/dP 7 meV per GPa, though a soft crystal's error per GPa can be many times that."}, "notes": ["The slopes leave out spin–orbit coupling, which can change them."], "caution": "The crystal's structure or ground state is in some doubt; see the notes after the results.", "structure": {"cell": {"a": 6.953, "c": 11.781}, "sites": [["La", "4a", 0, 0, 0.25], ["La", "8h", 0.1793, 0.6793, 0], ["W", "4b", 0, 0.5, 0.25], ["N", "4c", 0, 0, 0], ["N", "16l", 0.1493, 0.6493, 0.3462]], "relaxed_in": "r²SCAN", "starting_structure": "a calculated one from the Open Quantum Materials Database"}, "values": {"gap_slope_with_pressure_meV_per_GPa": -18.8, "gap_slope_with_log_volume_eV": 2.38, "least_direct_gap_slope_with_log_volume_eV": 2.52, "hydrostatic_bulk_modulus_GPa": 127}, "ground_state": {"method": "r²SCAN", "program": "dft", "energy_above_hull_meV_per_atom": 26, "band_gap_eV": 1.08, "band_gap_with_spin_orbit_eV": 1.04, "magnetic_order": "none"}, "notes_on_the_results": {"notes": ["With 2% less and more volume (steps of 0.02 in ln V), and the shape and atoms relaxed, the pressure changes by +2.65 and −2.43 GPa, which is a bulk modulus of 127 GPa. Each 1% of volume changes a by 0.40% and c by 0.20%.", "The r²SCAN gap changes by −46 meV when squeezed and by +49 meV when stretched, so dE/d ln V is 2.38 eV and dE/dP is −18.8 meV per GPa.", "The least direct gap changes by −49 meV when squeezed and by +51 meV when stretched, so its dE/d ln V is 2.52 eV and its dE/dP is −19.8 meV per GPa.", "The remaining notes are on the crystal's structure and ground state.", "The crystal lies 26 meV per atom above another structure of this formula, one from our own calculations in space group P6_3mc.", "At its size, the gap in r²SCAN is typically 20 to 40% too narrow, by our tests, and can be under half the real one."]}, "run_times": {"this_property": ["r²SCAN relaxation in a fixed cell, 5 runs (18 atoms, 128 k-points): from 12 s (2 steps) to 17 s (4 steps) on 16 vCPUs (AMD EPYC), summing to 72 s.", "r²SCAN single point with band energies, 3 runs (18 atoms, 32 k-points): from 18 s (bands at 33 k-points) to 22 s (bands at 34 k-points) on 4 vCPUs (AMD EPYC), summing to 61 s.", "Together these used 23 vCPU-minutes."]}}